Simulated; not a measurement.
{"material": "amorphous SiO₂/largely crystalline HfO₂ with an oxide layer of 75% V and 25% Sn", "family": "dipole layers between amorphous silica and largely crystalline hafnia", "design": {"dopant": "Sn", "codopant": "V", "share": 75}, "added_cations_1e14_per_cm2": {"Sn": 1.81, "V": 5.44}, "method": "Learned potentials made this structure. NEP89 quenched the two films, and PET-MAD relaxed them, and then, with every mass set to 25 u, melted the middle of the stack at 5000 K, held it at 3200 K for 4.5 ps, cooled it to 1400 K in 9 ps and then to 100 K, and relaxed it. r²SCAN at 500 eV (PAW, Γ point, dipole correction) then relaxed it for up to 12 steps, towards 0.12 eV/Å. Atoms tagged 0 stayed where the potentials put them, and those tagged 2 moved as one body. The undoped stacks' and crystalline oxides' values were calculated beforehand in the DFT code, with the same PAW files. A threshold shift is the vacuum step of a blank, which is the same stack with a layer of HfO₂, less this stack's.", "check_against_measurements": "This method missed its check: for six elements, differences between mean shifts were 0.32 V off, where 0.25 was allowed and predicting no change gives 0.44. That supports a large change's direction, and not its size. The other quantities are unchecked. No measured shift was compared for Sn. No measured shift was compared for V.", "limits": "There is no silicon channel, gate metal or fixed charge, and the layer was put at the interface by hand. The potentials have no explicit long-range electrostatics. PET-MAD's energies favour large dipoles more than r²SCAN's do, so it probably exaggerates differences between layers. The slab's free faces can set its gap. The melt's height is fixed by an assumed volume for each oxide, which the added thickness mostly repeats.", "note": "This is one small glass. Its step scatters from glass to glass by 0.6 to 1.2 V, depending on the layer, so only the mean of many is a prediction. A state's shares are as the DFT code divides it among the atoms, and another division would give other shares.", "zero_of_the_shifts": "The blank only adds HfO₂ to HfO₂, which should shift nothing, yet its vacuum step lies 0.26 ± 0.05 V from that of the stack with no layer, for an unknown cause. So the zero of these shifts is unsure by about that much, and those from the blank were mostly more negative than the measured ones. This layer's mean shift is negative from the blank and positive from the stack with no layer, so the calculation doesn't show which way it moves a threshold.", "threshold_shift_of_all_cells_V": {"mean": -0.144, "standard_error": 0.078, "cells": 119, "mean_from_the_stack_with_no_layer": 0.134}, "r2SCAN": {"vacuum_step_hafnia_less_silica_eV": -0.613, "slab_gap_eV": 1.386, "highest_filled_state_shares": {"Si": 0.0, "O": 0.96, "Hf": 0.04, "V": 0.0, "Sn": 0.0}, "lowest_empty_state_shares": {"Si": 0.0, "O": 0.25, "Hf": 0.03, "V": 0.71, "Sn": 0.0}, "threshold_shift_V": -0.913, "largest_force_left_eV_per_angstrom": 0.104, "dopants": {"Sn": {"effective_coordination_number": 5.24, "oxygen_bond_angstrom": 2.036, "share_of_its_oxygens_on_Si": 0.36, "share_of_its_oxygens_on_Hf": 0.55}, "V": {"effective_coordination_number": 3.6, "oxygen_bond_angstrom": 1.709, "share_of_its_oxygens_on_Si": 0.25, "share_of_its_oxygens_on_Hf": 0.62}}, "Si_O_Si_bridges": 42, "oxygens_on_one_Si": 12, "O_O_bonds": 0}, "structure_from_the_learned_potentials": {"cell_angstrom": [10.5, 10.5, 30.0], "elements": "Si Si O O Si O Si O Si Si O O O O O O Si O O Si O O Si O O O O O Si O O O O Si O O Si Si O O Si O Si Si O O Si Si O O O O O O Si O O O O O O O Si O O Si O Si Si O O Si O O O Hf Hf O Hf Hf O Hf Hf O O O O O O Hf O O O O O O O O O Hf Hf O O O Hf Hf O O O Hf O O O O Hf O Hf O O Hf Hf O Hf Hf Hf Hf O O O O O Hf O Hf O O O O O Hf O O O Hf V V O Sn O O O O O O O O O O O O O V O V O O O V Sn V O", "tags": "101011110001111000100001101100000001100111100011101010011100011000010001112212221112122122111221222121121112122221211122121121211122221121211122111111111111111111111111111", "positions_angstrom": [[10.038, 5.287, 16.489], [3.743, 7.962, 6.237], [8.974, 5.807, 12.689], [6.683, 7.696, 8.132], [7.686, 4.962, 13.203], [1.344, 8.002, 9.475], [5.375, 9.888, 12.337], [2.688, 5.611, 9.287], [7.82, 4.75, 7.29], [2.595, 2.684, 7.567], [5.491, 1.182, 6.404], [0.748, 7.891, 18.948], [6.353, 5.831, 12.873], [6.554, 0.007, 13.273], [5.752, 10.138, 10.757], [7.615, 5.301, 8.809], [2.109, 6.927, 8.547], [10.08, 1.79, 8.403], [6.119, 6.804, 10.512], [6.416, 6.373, 9.017], [4.412, 10.348, 8.366], [3.906, 3.559, 7.886], [4.159, 0.345, 6.829], [8.14, 8.83, 15.07], [5.172, 8.27, 12.515], [9.396, 4.462, 7.127], [4.816, 3.024, 12.742], [3.954, 1.356, 10.432], [6.806, 7.455, 6.521], [1.114, 6.364, 7.415], [6.284, 1.548, 8.9], [2.072, 2.208, 9.003], [2.573, 7.153, 5.385], [4.028, 4.717, 9.007], [5.128, 5.672, 8.354], [1.106, 1.019, 10.816], [10.281, 8.438, 9.57], [6.64, 1.864, 7.335], [7.368, 5.939, 6.265], [9.104, 1.652, 10.944], [9.525, 8.038, 14.998], [7.718, 3.505, 12.511], [9.17, 7.364, 12.265], [9.496, 8.738, 6.592], [3.752, 9.564, 5.937], [1.523, 3.654, 6.893], [2.431, 1.882, 10.52], [10.218, 1.05, 9.924], [4.501, 4.285, 10.495], [0.493, 5.216, 5.197], [9.599, 6.522, 15.529], [6.892, 3.44, 7.058], [2.445, 3.117, 11.567], [9.544, 8.254, 8.154], [1.056, 6.641, 5.823], [7.679, 4.711, 14.816], [9.763, 7.512, 10.789], [9.94, 9.974, 9.841], [3.296, 7.754, 7.802], [2.926, 1.389, 6.676], [8.011, 1.134, 6.937], [10.043, 8.07, 13.454], [3.797, 3.95, 11.924], [10.473, 7.84, 5.64], [5.292, 7.533, 5.905], [9.605, 1.288, 6.909], [10.063, 10.273, 6.527], [5.136, 0.605, 9.612], [0.107, 3.94, 6.189], [7.954, 8.522, 6.05], [10.096, 2.412, 5.801], [6.3, 7.225, 12.042], [2.252, 4.128, 19.743], [0.742, 9.322, 21.137], [1.9, 4.042, 22.986], [8.619, 0.541, 24.368], [1.616, 2.74, 16.211], [4.618, 7.547, 22.792], [3.372, 0.544, 24.377], [6.033, 2.293, 23.267], [0.481, 1.035, 16.061], [1.621, 2.332, 19.502], [1.792, 5.968, 19.453], [9.87, 4.046, 22.781], [0.35, 0.231, 18.899], [9.869, 0.544, 22.785], [4.668, 2.297, 24.744], [5.837, 9.334, 21.177], [4.618, 0.547, 22.789], [0.786, 5.794, 23.267], [0.757, 5.874, 17.442], [8.768, 4.966, 17.491], [8.66, 9.274, 20.652], [9.867, 7.545, 22.782], [1.899, 7.545, 22.987], [0.495, 2.026, 21.099], [9.917, 2.296, 24.741], [7.477, 9.294, 24.791], [7.476, 5.789, 24.796], [4.045, 0.343, 17.021], [6.033, 9.294, 23.269], [2.17, 9.583, 17.455], [5.795, 5.752, 21.186], [2.226, 2.294, 24.803], [9.881, 7.742, 20.658], [7.48, 0.187, 15.029], [2.849, 0.747, 20.211], [2.227, 9.294, 24.802], [0.525, 6.03, 20.975], [3.371, 7.544, 24.379], [7.148, 0.543, 22.976], [4.618, 4.051, 22.792], [1.898, 0.544, 22.989], [3.184, 6.751, 17.764], [0.786, 2.293, 23.271], [5.812, 2.326, 21.065], [4.896, 7.613, 20.641], [4.746, 4.083, 19.389], [9.918, 9.29, 24.742], [8.622, 7.54, 24.368], [9.624, 0.48, 20.709], [7.475, 2.291, 24.79], [4.875, 0.506, 20.403], [5.038, 7.108, 17.006], [0.785, 9.293, 23.27], [8.602, 2.981, 18.398], [7.149, 4.044, 22.977], [3.036, 1.468, 15.339], [2.754, 4.28, 15.4], [0.057, 3.986, 15.741], [7.145, 7.541, 22.984], [3.371, 4.043, 24.378], [9.917, 5.791, 24.739], [8.621, 4.041, 24.366], [8.368, 1.606, 19.733], [7.343, 4.246, 19.467], [4.668, 5.794, 24.753], [8.492, 6.788, 19.48], [2.225, 5.794, 24.798], [2.141, 9.335, 19.606], [5.171, 0.938, 18.496], [7.54, 2.56, 16.728], [4.67, 9.296, 24.748], [6.031, 5.791, 23.275], [9.032, 2.312, 12.602], [6.665, 3.908, 16.006], [2.922, 7.314, 20.428], [4.548, 1.637, 14.082], [7.696, 8.022, 12.239], [4.045, 0.126, 12.89], [5.374, 3.267, 15.239], [10.386, 3.053, 12.898], [7.32, 7.227, 17.081], [4.678, 8.947, 16.647], [5.571, 0.704, 15.602], [5.788, 6.849, 18.939], [6.075, 5.035, 17.138], [2.632, 1.949, 17.734], [0.109, 2.884, 18.191], [8.819, 0.078, 16.979], [0.071, 8.783, 16.093], [5.861, 4.055, 20.484], [4.129, 9.211, 19.464], [10.45, 10.409, 17.141], [3.351, 5.257, 12.831], [8.737, 1.315, 14.044], [2.044, 6.928, 14.968], [7.44, 6.176, 18.341], [1.653, 7.67, 16.833], [3.164, 5.677, 14.546], [4.611, 6.264, 15.178]]}, "structure_after_r2SCAN": {"cell_angstrom": [10.5, 10.5, 30.0], "elements": "Si Si O O Si O Si O Si Si O O O O O O Si O O Si O O Si O O O O O Si O O O O Si O O Si Si O O Si O Si Si O O Si Si O O O O O O Si O O O O O O O Si O O Si O Si Si O O Si O O O Hf Hf O Hf Hf O Hf Hf O O O O O O Hf O O O O O O O O O Hf Hf O O O Hf Hf O O O Hf O O O O Hf O Hf O O Hf Hf O Hf Hf Hf Hf O O O O O Hf O Hf O O O O O Hf O O O Hf V V O Sn O O O O O O O O O O O O O V O V O O O V Sn V O", "tags": "101011110001111000100001101100000001100111100011101010011100011000010001112212221112122122111221222121121112122221211122121121211122221121211122111111111111111111111111111", "positions_angstrom": [[10.127, 5.299, 16.435], [3.743, 7.962, 6.237], [9.017, 5.793, 12.658], [6.683, 7.696, 8.132], [7.732, 4.965, 13.192], [1.359, 8.023, 9.459], [5.429, 9.894, 12.335], [2.688, 5.611, 9.289], [7.82, 4.75, 7.29], [2.595, 2.684, 7.567], [5.491, 1.182, 6.404], [0.822, 7.923, 18.868], [6.402, 5.838, 12.876], [6.628, 0.008, 13.247], [5.766, 10.139, 10.746], [7.615, 5.301, 8.809], [2.109, 6.927, 8.547], [10.08, 1.79, 8.403], [6.126, 6.8, 10.514], [6.416, 6.373, 9.017], [4.412, 10.348, 8.366], [3.906, 3.559, 7.886], [4.159, 0.345, 6.829], [8.222, 8.827, 15.009], [5.225, 8.279, 12.522], [9.396, 4.462, 7.127], [4.832, 3.048, 12.742], [3.956, 1.352, 10.429], [6.806, 7.455, 6.521], [1.114, 6.364, 7.415], [6.284, 1.548, 8.9], [2.072, 2.208, 9.003], [2.573, 7.153, 5.385], [4.028, 4.717, 9.007], [5.128, 5.672, 8.354], [1.107, 1.026, 10.819], [10.294, 8.439, 9.559], [6.64, 1.864, 7.335], [7.368, 5.939, 6.265], [9.105, 1.65, 10.937], [9.61, 8.041, 14.945], [7.733, 3.498, 12.517], [9.217, 7.347, 12.232], [9.496, 8.738, 6.592], [3.752, 9.564, 5.937], [1.523, 3.654, 6.893], [2.436, 1.882, 10.52], [10.222, 1.046, 9.921], [4.514, 4.274, 10.482], [0.493, 5.216, 5.197], [9.687, 6.528, 15.473], [6.892, 3.44, 7.058], [2.459, 3.117, 11.565], [9.544, 8.254, 8.154], [1.056, 6.641, 5.823], [7.772, 4.722, 14.804], [9.786, 7.476, 10.748], [9.952, 9.968, 9.857], [3.296, 7.754, 7.802], [2.926, 1.389, 6.676], [8.011, 1.134, 6.937], [10.109, 8.062, 13.394], [3.812, 3.952, 11.91], [10.473, 7.84, 5.64], [5.292, 7.533, 5.905], [9.605, 1.288, 6.909], [10.063, 10.273, 6.527], [5.139, 0.604, 9.611], [0.107, 3.94, 6.189], [7.954, 8.522, 6.05], [10.096, 2.412, 5.801], [6.34, 7.226, 12.038], [2.39, 4.174, 19.715], [0.818, 9.346, 21.063], [1.964, 4.069, 22.919], [8.684, 0.568, 24.301], [1.694, 2.75, 16.198], [4.682, 7.574, 22.726], [3.437, 0.57, 24.31], [6.098, 2.32, 23.2], [0.556, 1.05, 16.022], [1.744, 2.387, 19.474], [1.868, 5.994, 19.402], [9.934, 4.072, 22.715], [0.419, 0.245, 18.816], [9.933, 0.571, 22.719], [4.733, 2.324, 24.677], [5.91, 9.348, 21.104], [4.683, 0.574, 22.723], [0.85, 5.82, 23.201], [0.852, 5.884, 17.382], [8.856, 4.995, 17.439], [8.739, 9.302, 20.585], [9.932, 7.572, 22.716], [1.963, 7.572, 22.92], [0.582, 2.045, 21.026], [9.981, 2.323, 24.675], [7.541, 9.321, 24.724], [7.54, 5.816, 24.73], [4.134, 0.355, 16.998], [6.098, 9.32, 23.203], [2.256, 9.605, 17.381], [5.851, 5.777, 21.118], [2.29, 2.321, 24.736], [9.956, 7.775, 20.604], [7.558, 0.178, 15.014], [2.936, 0.767, 20.157], [2.291, 9.321, 24.735], [0.598, 6.057, 20.901], [3.435, 7.571, 24.312], [7.212, 0.57, 22.909], [4.683, 4.078, 22.725], [1.963, 0.571, 22.922], [3.284, 6.781, 17.701], [0.85, 2.32, 23.204], [5.884, 2.347, 21.004], [4.962, 7.634, 20.582], [4.857, 4.088, 19.302], [9.982, 9.317, 24.675], [8.686, 7.567, 24.302], [9.704, 0.501, 20.654], [7.539, 2.318, 24.724], [4.958, 0.523, 20.35], [5.126, 7.135, 16.946], [0.849, 9.32, 23.204], [8.717, 3.039, 18.399], [7.213, 4.07, 22.91], [3.105, 1.497, 15.309], [2.842, 4.308, 15.37], [0.141, 3.991, 15.694], [7.209, 7.568, 22.917], [3.435, 4.07, 24.311], [9.982, 5.818, 24.672], [8.686, 4.068, 24.3], [8.456, 1.635, 19.684], [7.443, 4.296, 19.439], [4.732, 5.821, 24.687], [8.6, 6.823, 19.391], [2.29, 5.821, 24.731], [2.223, 9.368, 19.537], [5.269, 0.962, 18.446], [7.646, 2.59, 16.75], [4.734, 9.323, 24.681], [6.096, 5.818, 23.208], [9.053, 2.316, 12.587], [6.768, 3.916, 16.003], [2.995, 7.342, 20.352], [4.628, 1.653, 14.076], [7.744, 8.011, 12.211], [4.114, 0.147, 12.899], [5.493, 3.264, 15.214], [10.397, 3.084, 12.848], [7.408, 7.246, 17.014], [4.796, 8.968, 16.58], [5.658, 0.721, 15.58], [5.867, 6.889, 18.879], [6.158, 5.056, 17.105], [2.717, 1.95, 17.707], [0.235, 2.944, 18.174], [8.896, 0.05, 16.916], [0.164, 8.793, 16.018], [5.936, 4.078, 20.435], [4.205, 9.24, 19.388], [10.53, 10.405, 17.089], [3.382, 5.28, 12.79], [8.801, 1.331, 14.044], [2.129, 6.953, 14.935], [7.518, 6.208, 18.287], [1.735, 7.683, 16.791], [3.247, 5.697, 14.51], [4.708, 6.271, 15.12]]}, "run_times": ["melt and quench of 2 cells with the learned potential PET-MAD, 64 runs (171 atoms): 2,137 to 6,844 s each on 4 vCPUs (AMD EPYC, Intel Xeon).", "r²SCAN relaxation, 128 runs (171 atoms): 112 to 1,856 s each on 16 vCPUs (AMD EPYC, Intel Xeon).", "HSE06 single point, 4 runs (171 atoms): 634 to 1,281 s each on 16 vCPUs (AMD EPYC, Intel Xeon)."]}